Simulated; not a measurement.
{"formula": "Ba2Ag2Au", "space_group": "C2/m", "property": "electric field gradients and quadrupole couplings", "method": {"name": "r²SCAN", "program": "dft", "known_error": "These runs use's own PAW data, which differ from the ground state's."}, "notes": ["The gradients are for atoms at rest. Vzz is the tensor's principal value of largest size. A coupling is the size of eQVzz/h, for the isotope's tabulated quadrupole moment Q (Stone, IAEA, INDC(NDS)-0833, 2021). A site's number counts its element's sites in the structure's order.", "Spin–orbit coupling is left out, which can move the gradients at and beside Au. In our tests it moved some heavy elements' by next to nothing, and Bi's in Bi₂Se₃ by over half."], "caution": "Some of these results are doubtful; see the notes after them.", "structure": {"cell": {"a": 12.08, "b": 4.751, "c": 12.661, "beta": 117.89}, "sites": [["Ba", "4i", 0.0856, 0, 0.3866], ["Ba", "4i", 0.3043, 0, 0.8619], ["Ag", "4i", 0.0455, 0, 0.9185], ["Ag", "4i", 0.3809, 0, 0.3883], ["Au", "4i", 0.4215, 0, 0.1822]], "relaxed_in": "r²SCAN", "starting_structure": "a calculated one from the Alexandria database"}, "values": {"sites": {"Ba1": {"Vzz_1e21_V_per_m2": 3.93, "asymmetry": 0.28, "isotope": "137Ba", "quadrupole_coupling_size_MHz": 22.4, "highest_NQR_line_MHz": 11.4}, "Ba2": {"Vzz_1e21_V_per_m2": 2.64, "asymmetry": 0.79, "isotope": "137Ba", "quadrupole_coupling_size_MHz": 15.1, "highest_NQR_line_MHz": 8.28}, "Ag1": {"Vzz_1e21_V_per_m2": 10.2, "asymmetry": 0.16}, "Ag2": {"Vzz_1e21_V_per_m2": -6.27, "asymmetry": 0.82}, "Au": {"Vzz_1e21_V_per_m2": 23.1, "asymmetry": 0.18, "Vzz_axis": "at 88° to its shortest bond (to Ag)", "isotope": "197Au", "quadrupole_coupling_size_MHz": 305, "highest_NQR_line_MHz": 153}}}, "ground_state": {"method": "r²SCAN", "program": "dft", "energy_above_hull_meV_per_atom": 31, "magnetic_order": "none"}, "notes_on_the_results": {"notes": ["By Löwdin's projections in the DFT code, Au's d orbitals hold 9.75 electrons, and dxy + dx²−y² − (dxz + dyz)/2 − dz² is 0.00, with z along the axis of Vzz. These counts move charge from anions to cations, so they compare only between sites with like neighbours, and to about 0.03 electron. A positive imbalance makes Vzz more positive, but uneven p orbitals, which aren't counted, often outweigh it.", "The gradient at Au is less sure than the known error says. Those of linear gold(I) were 11 to 38% too small, and those of square-planar gold(III) up to 1.9 mm/s off, most of all where the measured one is near zero.", "At Ba1, Ba2, Ag1 and Ag2, a coarser mesh of k-points may change the gradient by up to a quarter, or by 0.04 × 10²¹ V/m² where it is small.", "Where the asymmetry is near 1, Vzz's sign and axis say little."]}, "run_times": {"this_property": ["r²SCAN single point with electric field gradients (10 atoms, 1,512 k-points): 61 s on 16 vCPUs (Intel Xeon).", "r²SCAN single point with electric field gradients on a coarser k-mesh as a check (10 atoms, 588 k-points): 2.2 min on 4 vCPUs (Intel Xeon).", "r²SCAN single point (10 atoms, 384 k-points): 28 s on 16 vCPUs (AMD EPYC).", "Together these used 32 vCPU-minutes."]}}